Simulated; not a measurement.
{"formula": "C10H13NO3", "space_group": "P-1", "property": "electric field gradients and quadrupole couplings", "method": {"name": "r²SCAN+rVV10", "program": "dft", "known_error": "In our tests on 74 crystals, 83 quadrupole couplings of various elements lay typically 10% from the measured ones, and within 25% four times in five, though small ones can be far off."}, "notes": ["The gradients are for atoms at rest. Vzz is the tensor's principal value of largest size. A coupling is the size of eQVzz/h, for the isotope's tabulated quadrupole moment Q (Stone, IAEA, INDC(NDS)-0833, 2021). A site's number counts its element's sites in the structure's order.", "Our tests had no ²H, and no ¹⁴N in a molecule. Where water or a CH₃, NH₃ or NH₄ group turns, a measured coupling is an average, and can be far smaller.", "The remaining notes are on the crystal's structure and ground state.", "In a crystal of molecules, the gap in r²SCAN+rVV10 was typically 35 to 45% narrower than by G₀W₀ in our tests."], "caution": "Some of these results are doubtful; see the notes after them.", "values": {"sites": {"C1": {"Vzz_1e21_V_per_m2": -2.1, "asymmetry": 0.42}, "C2": {"Vzz_1e21_V_per_m2": 4.68, "asymmetry": 0.33}, "C3": {"Vzz_1e21_V_per_m2": 1.99, "asymmetry": 0.26}, "C4": {"Vzz_1e21_V_per_m2": 2.13, "asymmetry": 0.2}, "C5": {"Vzz_1e21_V_per_m2": -1.67, "asymmetry": 0.57}, "C6": {"Vzz_1e21_V_per_m2": 0.97, "asymmetry": 0.16}, "C7": {"Vzz_1e21_V_per_m2": 0.56, "asymmetry": 0.28}, "C8": {"Vzz_1e21_V_per_m2": -3.04, "asymmetry": 0.94}, "C9": {"Vzz_1e21_V_per_m2": 0.79, "asymmetry": 0.45}, "C10": {"Vzz_1e21_V_per_m2": 5.22, "asymmetry": 0.12}, "H1": {"Vzz_1e21_V_per_m2": 2.38, "asymmetry": 0.07, "isotope": "2H", "quadrupole_coupling_size_MHz": 0.165, "highest_NQR_line_MHz": 0.126}, "H2": {"Vzz_1e21_V_per_m2": 2.81, "asymmetry": 0.04, "isotope": "2H", "quadrupole_coupling_size_MHz": 0.194, "highest_NQR_line_MHz": 0.147}, "H3": {"Vzz_1e21_V_per_m2": 2.83, "asymmetry": 0.02, "isotope": "2H", "quadrupole_coupling_size_MHz": 0.196, "highest_NQR_line_MHz": 0.148}, "H4": {"Vzz_1e21_V_per_m2": 2.74, "asymmetry": 0.04, "isotope": "2H", "quadrupole_coupling_size_MHz": 0.189, "highest_NQR_line_MHz": 0.144}, "H5": {"Vzz_1e21_V_per_m2": 2.78, "asymmetry": 0.02, "isotope": "2H", "quadrupole_coupling_size_MHz": 0.192, "highest_NQR_line_MHz": 0.145}, "H6": {"Vzz_1e21_V_per_m2": 2.83, "asymmetry": 0.05, "isotope": "2H", "quadrupole_coupling_size_MHz": 0.196, "highest_NQR_line_MHz": 0.149}, "H7": {"Vzz_1e21_V_per_m2": 3.14, "asymmetry": 0.12, "isotope": "2H", "quadrupole_coupling_size_MHz": 0.217, "highest_NQR_line_MHz": 0.17}, "H8": {"Vzz_1e21_V_per_m2": 2.8, "asymmetry": 0.03, "isotope": "2H", "quadrupole_coupling_size_MHz": 0.194, "highest_NQR_line_MHz": 0.147}, "H9": {"Vzz_1e21_V_per_m2": 2.82, "asymmetry": 0.03, "isotope": "2H", "quadrupole_coupling_size_MHz": 0.195, "highest_NQR_line_MHz": 0.147}, "H10": {"Vzz_1e21_V_per_m2": 2.81, "asymmetry": 0.04, "isotope": "2H", "quadrupole_coupling_size_MHz": 0.194, "highest_NQR_line_MHz": 0.147}, "H11": {"Vzz_1e21_V_per_m2": 2.68, "asymmetry": 0.1, "isotope": "2H", "quadrupole_coupling_size_MHz": 0.185, "highest_NQR_line_MHz": 0.144}, "H12": {"Vzz_1e21_V_per_m2": 2.73, "asymmetry": 0.03, "isotope": "2H", "quadrupole_coupling_size_MHz": 0.188, "highest_NQR_line_MHz": 0.143}, "H13": {"Vzz_1e21_V_per_m2": 2.71, "asymmetry": 0.09, "isotope": "2H", "quadrupole_coupling_size_MHz": 0.187, "highest_NQR_line_MHz": 0.145}, "O1": {"Vzz_1e21_V_per_m2": -17.7, "asymmetry": 0.18, "isotope": "17O", "quadrupole_coupling_size_MHz": 11.0, "highest_NQR_line_MHz": 3.27}, "O2": {"Vzz_1e21_V_per_m2": 14.9, "asymmetry": 0.37, "isotope": "17O", "quadrupole_coupling_size_MHz": 9.24, "highest_NQR_line_MHz": 2.7}, "O3": {"Vzz_1e21_V_per_m2": -14.7, "asymmetry": 0.19, "isotope": "17O", "quadrupole_coupling_size_MHz": 9.09, "highest_NQR_line_MHz": 2.71}, "N": {"Vzz_1e21_V_per_m2": -4.58, "asymmetry": 0.39, "Vzz_axis": "at 88° to the line to its nearest atom, an H", "isotope": "14N", "quadrupole_coupling_size_MHz": 2.26, "highest_NQR_line_MHz": 1.92}}}, "structure": {"cell": {"a": 7.079, "b": 7.04, "c": 9.44, "alpha": 85.18, "beta": 88.06, "gamma": 80.2}, "sites": [["C", "2i", 0.0456, 0.1332, 0.1925], ["C", "2i", 0.0644, 0.0477, 0.3355], ["C", "2i", 0.0588, 0.719, 0.0195], ["C", "2i", 0.1174, 0.767, 0.8791], ["C", "2i", 0.1381, 0.2083, 0.9714], ["C", "2i", 0.1829, 0.6111, 0.1338], ["C", "2i", 0.2604, 0.4069, 0.4916], ["C", "2i", 0.2798, 0.2075, 0.8561], ["C", "2i", 0.3163, 0.7218, 0.8196], ["C", "2i", 0.3461, 0.2687, 0.6116], ["H", "2i", 0.0689, 0.9364, 0.5993], ["H", "2i", 0.1114, 0.5035, 0.1936], ["H", "2i", 0.1239, 0.3732, 0.46], ["H", "2i", 0.2198, 0.7075, 0.2096], ["H", "2i", 0.238, 0.5568, 0.5192], ["H", "2i", 0.3167, 0.5381, 0.0884], ["H", "2i", 0.3302, 0.0421, 0.1192], ["H", "2i", 0.3602, 0.5664, 0.8112], ["H", "2i", 0.3582, 0.3942, 0.3996], ["H", "2i", 0.3305, 0.7942, 0.7139], ["H", "2i", 0.3765, 0.1199, 0.5816], ["H", "2i", 0.418, 0.7669, 0.889], ["H", "2i", 0.4788, 0.304, 0.649], ["O", "2i", 0.2168, 0.9619, 0.3854], ["O", "2i", 0.2068, 0.275, 0.7295], ["O", "2i", 0.4506, 0.1499, 0.8752], ["N", "2i", 0.1981, 0.1222, 0.1]], "relaxed_in": "r²SCAN+rVV10", "starting_structure": "a measured one from the Crystallography Open Database"}, "ground_state": {"method": "r²SCAN+rVV10", "program": "dft", "energy_above_hull_meV_per_atom": 163, "magnetic_order": "none"}, "notes_on_the_results": {"notes": ["By Löwdin's projections, N's p orbital along the axis of Vzz holds 1.49 electrons, and the two across it 1.25 each on average. These counts move charge from anions to cations, so they compare only between sites with like neighbours, and to about 0.03 electron. In our tests such counts followed large changes of a gradient, but not always those of about 10%.", "Where the asymmetry is near 1, Vzz's sign and axis say little.", "The remaining notes are on the crystal's structure and ground state.", "Its volume ends 11% smaller and its cell's c ends 6% shorter than in the measured structure from which it began. The calculation leaves out thermal and zero-point expansion."]}, "run_times": {"this_property": ["r²SCAN+rVV10 single point with electric field gradients (54 atoms, 90 k-points): 14 s on 16 vCPUs (AMD EPYC).", "r²SCAN+rVV10 single point (54 atoms, 90 k-points): 35 s on 16 vCPUs (AMD EPYC).", "Together these used 13 vCPU-minutes."]}}